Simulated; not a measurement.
{"series": "the vacancy at site 90 in a stack of amorphous HfO₂ on amorphous Al₂O₃, and in stacks made from the same glass, by the share of Zr among Hf and Zr", "what_changes": "the share of Zr among Hf and Zr, and with it the glass's own bonds and built-in field, as it rearranged when its cations were replaced. So a change between members is partly an accident of this small cell, and needn't have the sign of the mean over a film", "about": "These values are gathered from the members' own records, and the series may have further members that aren't given here. A pair of members is compared in the methods that have both. The methods disagree on it if two put it in opposite orders, each by more than any stated margin, and it's otherwise too close to tell if one is within that margin. Signs are counted likewise. A percentage is null where the mean size is within the margin. Agreement between methods doesn't show that they're right.", "quantities": [{"quantity": "the level +2/+1, in eV over the valence edge that each member names", "methods_and_checks": ["Plane-wave PAW DFT, with waves that fade out about a cutoff of 510 eV and end at 561, the one k-point (¼, ¼, ¼) and 0.01 eV of Gaussian smearing. The meta-GGA r²SCAN and the screened hybrid HSE06 each relaxed all the atoms, at a fixed lattice. Each cell is a periodic stack of 200 to 350 atoms or so, and a charge's images are corrected for in a model of layered dielectrics. Each charge has the lowest form that a search found near that site with the charge kept at the defect. Where a level lies outside the stack's gap, one of its charges is only metastable, and may lie several eV over a form that gives its carrier to the bands. A layer's band edges are calculated apart, in the same functional on a k-mesh, and lined up by the potential at its inner atoms. They are the bulk material's, and lack a thin layer's confinement, though a monolayer's are those of the lone sheet. A crystal's have r²SCAN's shift from spin–orbit coupling, which nothing else has, and a glass's lie in the tails of its bands. Against 10 measured levels of dangling bonds at Si and SiC under SiO₂, HSE06 was 0.58 eV off on average (28% of the gap). That failed our check, as it did no better between like cases than predicting no change. On Si its +1/0 levels were on average 0.31 eV too low (28%), and its 0/−1 levels 0.13 eV too high (12%). On SiC those of a C adatom over a second-layer C, which may not be the measured centre, were 2.01 eV too high (62%). Against 46 measured levels of main-group defects in bulk crystals, placed in the middle of such stacks' channels, HSE06 gave a value for 43, and was 0.13 eV off on average (7% of the gap). That missed our marks, but beat predicting no change between like cases. Against 24 measured levels of transition metals placed likewise, HSE06 was 0.18 eV off on average (13% of the gap). That passed our check. Against 9 measured levels in insulators, which are less surely assigned, HSE06 gave a value for 7, and was 0.54 eV off on average (8% of the insulator's calculated gap), mostly too low. That missed our marks, but beat predicting no change between like cases. Against 36 measured valence offsets at insulators, HSE06 was 0.73 eV off on average (36% of their size), mostly too low. That missed our marks, but beat predicting no change between like cases. HSE06's isotropic hyperfine couplings were a median of 22% from 9 measured ones. That missed our marks, but beat predicting no change between like cases. No vacancy was annealed. An ionic glass can close up around an ionised one, so charge +2 may reach lower forms, which would raise its levels. In two bulk cells of amorphous IGZO, anneals gained 0.5 to 0.9 eV, though much of that may have been the glass's own ageing."], "members": [{"member": "0%: a vacancy of O, 5.5 Å into the amorphous HfO₂ from interface 1, amorphous HfO₂ under amorphous Al₂O₃ (at O90, which was bonded to three Hf), from the valence edge of amorphous HfO₂", "note": "In HSE06 these two charges are never the lowest together. In charge +1 the atoms ended in different forms in HSE06 and r²SCAN, so part of their difference is one of structure. In HSE06's charge +2 and +1 the atoms that have moved or rebonded reach nearly or right across the cell, so that form may need its own periodic images. ", "HSE06": 4.65, "HISS": 5.26, "TASK": 4.21, "r²SCAN": 3.79}, {"member": "100%: a vacancy of O, 5.7 Å into the amorphous ZrO₂ from interface 1, amorphous ZrO₂ under amorphous Al₂O₃ (at O90, which was bonded to three Zr), from the valence edge of amorphous ZrO₂", "HSE06": 4.23, "HISS": 4.77, "TASK": 3.96, "r²SCAN": 3.41}], "agreement": {"margin": 0.05, "HISS against HSE06": {"on_each_member's_sign": {"agree": 2, "disagree": 0}, "on_each_pair's_order": {"agree": 1, "disagree": 0}, "mean_difference": 0.575, "mean_absolute_difference_as_percent_of_the_mean_size": 13.0, "mean_absolute_difference_in_changes_between_members_as_percent_of_their_mean_size": 16.7}, "TASK against HSE06": {"on_each_member's_sign": {"agree": 2, "disagree": 0}, "on_each_pair's_order": {"agree": 1, "disagree": 0}, "mean_difference": -0.355, "mean_absolute_difference_as_percent_of_the_mean_size": 8.0, "mean_absolute_difference_in_changes_between_members_as_percent_of_their_mean_size": 40.5}, "r²SCAN against HSE06": {"on_each_member's_sign": {"agree": 2, "disagree": 0}, "on_each_pair's_order": {"agree": 1, "disagree": 0}, "mean_difference": -0.84, "mean_absolute_difference_as_percent_of_the_mean_size": 18.9, "mean_absolute_difference_in_changes_between_members_as_percent_of_their_mean_size": 9.5}}}, {"quantity": "the level +1/0, in eV over the valence edge that each member names", "methods_and_checks": ["Plane-wave PAW DFT, with waves that fade out about a cutoff of 510 eV and end at 561, the one k-point (¼, ¼, ¼) and 0.01 eV of Gaussian smearing. The meta-GGA r²SCAN and the screened hybrid HSE06 each relaxed all the atoms, at a fixed lattice. Each cell is a periodic stack of 200 to 350 atoms or so, and a charge's images are corrected for in a model of layered dielectrics. Each charge has the lowest form that a search found near that site with the charge kept at the defect. Where a level lies outside the stack's gap, one of its charges is only metastable, and may lie several eV over a form that gives its carrier to the bands. A layer's band edges are calculated apart, in the same functional on a k-mesh, and lined up by the potential at its inner atoms. They are the bulk material's, and lack a thin layer's confinement, though a monolayer's are those of the lone sheet. A crystal's have r²SCAN's shift from spin–orbit coupling, which nothing else has, and a glass's lie in the tails of its bands. Against 10 measured levels of dangling bonds at Si and SiC under SiO₂, HSE06 was 0.58 eV off on average (28% of the gap). That failed our check, as it did no better between like cases than predicting no change. On Si its +1/0 levels were on average 0.31 eV too low (28%), and its 0/−1 levels 0.13 eV too high (12%). On SiC those of a C adatom over a second-layer C, which may not be the measured centre, were 2.01 eV too high (62%). Against 46 measured levels of main-group defects in bulk crystals, placed in the middle of such stacks' channels, HSE06 gave a value for 43, and was 0.13 eV off on average (7% of the gap). That missed our marks, but beat predicting no change between like cases. Against 24 measured levels of transition metals placed likewise, HSE06 was 0.18 eV off on average (13% of the gap). That passed our check. Against 9 measured levels in insulators, which are less surely assigned, HSE06 gave a value for 7, and was 0.54 eV off on average (8% of the insulator's calculated gap), mostly too low. That missed our marks, but beat predicting no change between like cases. Against 36 measured valence offsets at insulators, HSE06 was 0.73 eV off on average (36% of their size), mostly too low. That missed our marks, but beat predicting no change between like cases. HSE06's isotropic hyperfine couplings were a median of 22% from 9 measured ones. That missed our marks, but beat predicting no change between like cases. No vacancy was annealed. An ionic glass can close up around an ionised one, so charge +2 may reach lower forms, which would raise its levels. In two bulk cells of amorphous IGZO, anneals gained 0.5 to 0.9 eV, though much of that may have been the glass's own ageing."], "members": [{"member": "0%: a vacancy of O, 5.5 Å into the amorphous HfO₂ from interface 1, amorphous HfO₂ under amorphous Al₂O₃ (at O90, which was bonded to three Hf), from the valence edge of amorphous HfO₂", "note": "In HSE06 these two charges are never the lowest together. In charge +1 the atoms ended in different forms in HSE06 and r²SCAN, so part of their difference is one of structure. In HSE06's charge +2 and +1 the atoms that have moved or rebonded reach nearly or right across the cell, so that form may need its own periodic images. ", "HSE06": 4.15, "HISS": 4.82, "TASK": 3.79, "r²SCAN": 3.35}, {"member": "100%: a vacancy of O, 5.7 Å into the amorphous ZrO₂ from interface 1, amorphous ZrO₂ under amorphous Al₂O₃ (at O90, which was bonded to three Zr), from the valence edge of amorphous ZrO₂", "HSE06": 4.47, "HISS": 5.15, "TASK": 4.07, "r²SCAN": 3.64}], "agreement": {"margin": 0.05, "HISS against HSE06": {"on_each_member's_sign": {"agree": 2, "disagree": 0}, "on_each_pair's_order": {"agree": 1, "disagree": 0}, "mean_difference": 0.675, "mean_absolute_difference_as_percent_of_the_mean_size": 15.7, "mean_absolute_difference_in_changes_between_members_as_percent_of_their_mean_size": 3.1}, "TASK against HSE06": {"on_each_member's_sign": {"agree": 2, "disagree": 0}, "on_each_pair's_order": {"agree": 1, "disagree": 0}, "mean_difference": -0.38, "mean_absolute_difference_as_percent_of_the_mean_size": 8.8, "mean_absolute_difference_in_changes_between_members_as_percent_of_their_mean_size": 12.5}, "r²SCAN against HSE06": {"on_each_member's_sign": {"agree": 2, "disagree": 0}, "on_each_pair's_order": {"agree": 1, "disagree": 0}, "mean_difference": -0.815, "mean_absolute_difference_as_percent_of_the_mean_size": 18.9, "mean_absolute_difference_in_changes_between_members_as_percent_of_their_mean_size": 9.4}}}, {"quantity": "the formation energy of charge +2, in eV, with atoms exchanged with their elements and the Fermi level at the valence edge that each member names", "methods_and_checks": ["Plane-wave PAW DFT, with waves that fade out about a cutoff of 510 eV and end at 561, the one k-point (¼, ¼, ¼) and 0.01 eV of Gaussian smearing. The meta-GGA r²SCAN and the screened hybrid HSE06 each relaxed all the atoms, at a fixed lattice. Each cell is a periodic stack of 200 to 350 atoms or so, and a charge's images are corrected for in a model of layered dielectrics. Each charge has the lowest form that a search found near that site with the charge kept at the defect. Where a level lies outside the stack's gap, one of its charges is only metastable, and may lie several eV over a form that gives its carrier to the bands. A layer's band edges are calculated apart, in the same functional on a k-mesh, and lined up by the potential at its inner atoms. They are the bulk material's, and lack a thin layer's confinement, though a monolayer's are those of the lone sheet. A crystal's have r²SCAN's shift from spin–orbit coupling, which nothing else has, and a glass's lie in the tails of its bands. Against 10 measured levels of dangling bonds at Si and SiC under SiO₂, HSE06 was 0.58 eV off on average (28% of the gap). That failed our check, as it did no better between like cases than predicting no change. On Si its +1/0 levels were on average 0.31 eV too low (28%), and its 0/−1 levels 0.13 eV too high (12%). On SiC those of a C adatom over a second-layer C, which may not be the measured centre, were 2.01 eV too high (62%). Against 46 measured levels of main-group defects in bulk crystals, placed in the middle of such stacks' channels, HSE06 gave a value for 43, and was 0.13 eV off on average (7% of the gap). That missed our marks, but beat predicting no change between like cases. Against 24 measured levels of transition metals placed likewise, HSE06 was 0.18 eV off on average (13% of the gap). That passed our check. Against 9 measured levels in insulators, which are less surely assigned, HSE06 gave a value for 7, and was 0.54 eV off on average (8% of the insulator's calculated gap), mostly too low. That missed our marks, but beat predicting no change between like cases. Against 36 measured valence offsets at insulators, HSE06 was 0.73 eV off on average (36% of their size), mostly too low. That missed our marks, but beat predicting no change between like cases. HSE06's isotropic hyperfine couplings were a median of 22% from 9 measured ones. That missed our marks, but beat predicting no change between like cases. No vacancy was annealed. An ionic glass can close up around an ionised one, so charge +2 may reach lower forms, which would raise its levels. In two bulk cells of amorphous IGZO, anneals gained 0.5 to 0.9 eV, though much of that may have been the glass's own ageing."], "members": [{"member": "0%: a vacancy of O, 5.5 Å into the amorphous HfO₂ from interface 1, amorphous HfO₂ under amorphous Al₂O₃ (at O90, which was bonded to three Hf), from the valence edge of amorphous HfO₂", "note": "In charge +1 the atoms ended in different forms in HSE06 and r²SCAN, so part of their difference is one of structure. In HSE06's charge +2 and +1 the atoms that have moved or rebonded reach nearly or right across the cell, so that form may need its own periodic images. ", "HSE06": -2.49, "HISS": -3.35, "r²SCAN": -0.55}, {"member": "100%: a vacancy of O, 5.7 Å into the amorphous ZrO₂ from interface 1, amorphous ZrO₂ under amorphous Al₂O₃ (at O90, which was bonded to three Zr), from the valence edge of amorphous ZrO₂", "HSE06": -2.8, "HISS": -3.69}]}, {"quantity": "the formation energy of charge +1, in eV, with atoms exchanged with their elements and the Fermi level at the valence edge that each member names", "methods_and_checks": ["Plane-wave PAW DFT, with waves that fade out about a cutoff of 510 eV and end at 561, the one k-point (¼, ¼, ¼) and 0.01 eV of Gaussian smearing. The meta-GGA r²SCAN and the screened hybrid HSE06 each relaxed all the atoms, at a fixed lattice. Each cell is a periodic stack of 200 to 350 atoms or so, and a charge's images are corrected for in a model of layered dielectrics. Each charge has the lowest form that a search found near that site with the charge kept at the defect. Where a level lies outside the stack's gap, one of its charges is only metastable, and may lie several eV over a form that gives its carrier to the bands. A layer's band edges are calculated apart, in the same functional on a k-mesh, and lined up by the potential at its inner atoms. They are the bulk material's, and lack a thin layer's confinement, though a monolayer's are those of the lone sheet. A crystal's have r²SCAN's shift from spin–orbit coupling, which nothing else has, and a glass's lie in the tails of its bands. Against 10 measured levels of dangling bonds at Si and SiC under SiO₂, HSE06 was 0.58 eV off on average (28% of the gap). That failed our check, as it did no better between like cases than predicting no change. On Si its +1/0 levels were on average 0.31 eV too low (28%), and its 0/−1 levels 0.13 eV too high (12%). On SiC those of a C adatom over a second-layer C, which may not be the measured centre, were 2.01 eV too high (62%). Against 46 measured levels of main-group defects in bulk crystals, placed in the middle of such stacks' channels, HSE06 gave a value for 43, and was 0.13 eV off on average (7% of the gap). That missed our marks, but beat predicting no change between like cases. Against 24 measured levels of transition metals placed likewise, HSE06 was 0.18 eV off on average (13% of the gap). That passed our check. Against 9 measured levels in insulators, which are less surely assigned, HSE06 gave a value for 7, and was 0.54 eV off on average (8% of the insulator's calculated gap), mostly too low. That missed our marks, but beat predicting no change between like cases. Against 36 measured valence offsets at insulators, HSE06 was 0.73 eV off on average (36% of their size), mostly too low. That missed our marks, but beat predicting no change between like cases. HSE06's isotropic hyperfine couplings were a median of 22% from 9 measured ones. That missed our marks, but beat predicting no change between like cases. No vacancy was annealed. An ionic glass can close up around an ionised one, so charge +2 may reach lower forms, which would raise its levels. In two bulk cells of amorphous IGZO, anneals gained 0.5 to 0.9 eV, though much of that may have been the glass's own ageing."], "members": [{"member": "0%: a vacancy of O, 5.5 Å into the amorphous HfO₂ from interface 1, amorphous HfO₂ under amorphous Al₂O₃ (at O90, which was bonded to three Hf), from the valence edge of amorphous HfO₂", "note": "In charge +1 the atoms ended in different forms in HSE06 and r²SCAN, so part of their difference is one of structure. In HSE06's charge +2 and +1 the atoms that have moved or rebonded reach nearly or right across the cell, so that form may need its own periodic images. ", "HSE06": 2.17, "HISS": 1.92, "r²SCAN": 3.25}, {"member": "100%: a vacancy of O, 5.7 Å into the amorphous ZrO₂ from interface 1, amorphous ZrO₂ under amorphous Al₂O₃ (at O90, which was bonded to three Zr), from the valence edge of amorphous ZrO₂", "HSE06": 1.42, "HISS": 1.09, "r²SCAN": 2.5}], "agreement": {"margin": 0.05, "all methods": {"on_each_member's_sign": {"agree": 2, "disagree": 0}, "on_each_pair's_order": {"agree": 1, "disagree": 0}}, "HISS against HSE06": {"on_each_member's_sign": {"agree": 2, "disagree": 0}, "on_each_pair's_order": {"agree": 1, "disagree": 0}, "mean_difference": -0.29, "mean_absolute_difference_as_percent_of_the_mean_size": 16.2, "mean_absolute_difference_in_changes_between_members_as_percent_of_their_mean_size": 10.7}, "r²SCAN against HSE06": {"on_each_member's_sign": {"agree": 2, "disagree": 0}, "on_each_pair's_order": {"agree": 1, "disagree": 0}, "mean_difference": 1.08, "mean_absolute_difference_as_percent_of_the_mean_size": 60.2, "mean_absolute_difference_in_changes_between_members_as_percent_of_their_mean_size": 0.0}}}, {"quantity": "the formation energy of charge 0, in eV, with atoms exchanged with their elements", "methods_and_checks": ["Plane-wave PAW DFT, with waves that fade out about a cutoff of 510 eV and end at 561, the one k-point (¼, ¼, ¼) and 0.01 eV of Gaussian smearing. The meta-GGA r²SCAN and the screened hybrid HSE06 each relaxed all the atoms, at a fixed lattice. Each cell is a periodic stack of 200 to 350 atoms or so, and a charge's images are corrected for in a model of layered dielectrics. Each charge has the lowest form that a search found near that site with the charge kept at the defect. Where a level lies outside the stack's gap, one of its charges is only metastable, and may lie several eV over a form that gives its carrier to the bands. A layer's band edges are calculated apart, in the same functional on a k-mesh, and lined up by the potential at its inner atoms. They are the bulk material's, and lack a thin layer's confinement, though a monolayer's are those of the lone sheet. A crystal's have r²SCAN's shift from spin–orbit coupling, which nothing else has, and a glass's lie in the tails of its bands. Against 10 measured levels of dangling bonds at Si and SiC under SiO₂, HSE06 was 0.58 eV off on average (28% of the gap). That failed our check, as it did no better between like cases than predicting no change. On Si its +1/0 levels were on average 0.31 eV too low (28%), and its 0/−1 levels 0.13 eV too high (12%). On SiC those of a C adatom over a second-layer C, which may not be the measured centre, were 2.01 eV too high (62%). Against 46 measured levels of main-group defects in bulk crystals, placed in the middle of such stacks' channels, HSE06 gave a value for 43, and was 0.13 eV off on average (7% of the gap). That missed our marks, but beat predicting no change between like cases. Against 24 measured levels of transition metals placed likewise, HSE06 was 0.18 eV off on average (13% of the gap). That passed our check. Against 9 measured levels in insulators, which are less surely assigned, HSE06 gave a value for 7, and was 0.54 eV off on average (8% of the insulator's calculated gap), mostly too low. That missed our marks, but beat predicting no change between like cases. Against 36 measured valence offsets at insulators, HSE06 was 0.73 eV off on average (36% of their size), mostly too low. That missed our marks, but beat predicting no change between like cases. HSE06's isotropic hyperfine couplings were a median of 22% from 9 measured ones. That missed our marks, but beat predicting no change between like cases. No vacancy was annealed. An ionic glass can close up around an ionised one, so charge +2 may reach lower forms, which would raise its levels. In two bulk cells of amorphous IGZO, anneals gained 0.5 to 0.9 eV, though much of that may have been the glass's own ageing."], "members": [{"member": "0%: a vacancy of O, 5.5 Å into the amorphous HfO₂ from interface 1, amorphous HfO₂ under amorphous Al₂O₃ (at O90, which was bonded to three Hf), from the valence edge of amorphous HfO₂", "note": "In charge +1 the atoms ended in different forms in HSE06 and r²SCAN, so part of their difference is one of structure. In HSE06's charge +2 and +1 the atoms that have moved or rebonded reach nearly or right across the cell, so that form may need its own periodic images. ", "HSE06": 6.32, "HISS": 6.74, "r²SCAN": 6.6}, {"member": "100%: a vacancy of O, 5.7 Å into the amorphous ZrO₂ from interface 1, amorphous ZrO₂ under amorphous Al₂O₃ (at O90, which was bonded to three Zr), from the valence edge of amorphous ZrO₂", "HSE06": 5.89, "HISS": 6.24, "r²SCAN": 6.14}], "agreement": {"margin": 0.05, "all methods": {"on_each_member's_sign": {"agree": 2, "disagree": 0}, "on_each_pair's_order": {"agree": 1, "disagree": 0}}, "HISS against HSE06": {"on_each_member's_sign": {"agree": 2, "disagree": 0}, "on_each_pair's_order": {"agree": 1, "disagree": 0}, "mean_difference": 0.385, "mean_absolute_difference_as_percent_of_the_mean_size": 6.3, "mean_absolute_difference_in_changes_between_members_as_percent_of_their_mean_size": 16.3}, "r²SCAN against HSE06": {"on_each_member's_sign": {"agree": 2, "disagree": 0}, "on_each_pair's_order": {"agree": 1, "disagree": 0}, "mean_difference": 0.265, "mean_absolute_difference_as_percent_of_the_mean_size": 4.3, "mean_absolute_difference_in_changes_between_members_as_percent_of_their_mean_size": 7.0}}}]}